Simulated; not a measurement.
{"formula": "La6MgGe2Se14", "space_group": "P3", "property": "piezoelectric response", "method": {"name": "r²SCAN+rVV10, from the Berry phases and stresses of strained cells, the Born charges and the vibrations at Γ, at 0 K, with the response to a field in r²SCAN", "program": "dft", "known_error": "In our tests of r²SCAN on three crystals like wurtzite, d₃₃ was 2 to 20% from the measured one, and a soft crystal's coefficients, or those whose electrons' and atoms' parts largely cancel, can be much further off."}, "notes": ["The coefficients are the independent ones of one domain, in Voigt's notation, with x along a and y in the plane of a and b. e is for a held strain, and d for a free crystal. Both change sign in the inverted crystal.", "The remaining notes are on the crystal's structure and ground state.", "The gap in r²SCAN+rVV10 is typically 20 to 30% too narrow, by our tests."], "values": {"largest_longitudinal_e_C_per_m2": 0.65, "largest_longitudinal_d_pC_per_N": 15.4, "largest_shear_d_pC_per_N": 20.0, "size_of_hydrostatic_d_pC_per_N": 1.8, "largest_longitudinal_g_mV_m_per_N": 84.5, "largest_thickness_coupling_k2_percent": 2.8, "largest_shear_thickness_coupling_k2_percent": 5.5, "largest_clamped_film_e31f_C_per_m2": 0.76, "largest_harvesting_figure_GPa": 3.4, "e_C_per_m2": {"e11": 0.01, "e14": 0.02, "e15": 0.2, "e22": -0.02, "e31": 0.45, "e33": -0.65}, "d_pC_per_N": {"d11": 0.1, "d14": 0.6, "d15": 5.9, "d22": -0.5, "d31": 8.6, "d33": -15.4}, "elastic_constants_GPa": {"C11": 93.8, "C12": 34.7, "C13": 42.4, "C33": 89.6, "C44": 34.0, "C14": -1.4, "C15": 1.2}}, "structure": {"cell": {"a": 10.759, "c": 6.089}, "sites": [["La", "3d", 0.1294, 0.3574, 0], ["La", "3d", 0.3571, 0.2267, 0.4944], ["Mg", "1a", 0, 0, 0.7634], ["Ge", "1b", "1/3", "2/3", 0.4156], ["Ge", "1c", "2/3", "1/3", 0.9076], ["Se", "1b", "1/3", "2/3", 0.7956], ["Se", "1c", "2/3", "1/3", 0.2884], ["Se", "3d", 0.0915, 0.2482, 0.524], ["Se", "3d", 0.1016, 0.5823, 0.2638], ["Se", "3d", 0.2481, 0.159, 0.0045], ["Se", "3d", 0.5199, 0.1012, 0.758]], "relaxed_in": "r²SCAN+rVV10", "starting_structure": "a guess, made by putting other elements into another crystal's structure, and relaxing or resizing it with learned potentials"}, "ground_state": {"method": "r²SCAN+rVV10", "program": "dft", "energy_above_hull_meV_per_atom": 0, "magnetic_order": "none"}, "notes_on_the_results": {"notes": ["The longitudinal e is largest in size along c, at −0.65 C/m². Of that, −0.15 comes from the electrons with the atoms held, and −0.50 from the atoms' shifts.", "A plate's most nearly longitudinal thickness vibration has a coupling k² of up to 2.8%, with the plate's normal along c. Along it, the static permittivity with the cell held is 18.6, and the stiffness against stretching is 90 GPa. A shear thickness vibration's k² is up to 5.5%, with the normal along (x, y, z) = (0.00, −0.56, 0.83). Its motion is along (x, y, z) = (−0.09, 0.80, 0.59), with an e of 0.48 C/m² in size and a stiffness at zero field of 25.3 GPa. The static permittivity along that normal is 17.5.", "In a film that its substrate holds in the plane, the transverse coefficient e₃₁,f, which is the charge on its faces for a stretch in the plane, is up to 0.76 C/m² in size, with the film's normal along (x, y, z) = (0.03, 0.00, 1.00). With that normal, e₃₁,f is +0.76 C/m² for any stretch in the plane. Of the +0.76, +0.13 comes from the electrons with the atoms held, and +0.63 from the atoms' shifts, to which the vibration at 44 cm⁻¹ (65% La and 35% Se, by kinetic energy) gives +0.32. The harvesting figure e₃₁,f²/ε is up to 3.4 GPa, with the normal along (x, y, z) = (0.03, 0.00, 1.00), where the film's relative permittivity is 19.2.", "In size, the largest longitudinal d is 15.4 pC/N, along c. The largest voltage coefficient g of a plate with electrodes on its faces, which is d over the free crystal's permittivity, both along its normal, is 84.5 mV m/N, along c. The largest shear coefficient of any cut is 20.0 pC/N in size, with the field along (x, y, z) = (0.00, −0.55, 0.83), and the shear in a plane that contains the field. The hydrostatic coefficient, which is the polarisation that an equal pressure on all sides gives, is 1.8 pC/N in size. For a field along the polar axis, in whichever sense gives the larger result, the least of the three principal strain coefficients is −8.6 pC/N."]}, "run_times": {"this_property": ["r²SCAN+rVV10 finite-difference Γ-point phonons with their ground state (23 atoms, 36 k-points): 11 min on 16 vCPUs (Intel Xeon).", "r²SCAN DFPT permittivity and Born charges with their ground state (23 atoms, 36 k-points, further k-points of its own for the field's response): 65 s on 16 vCPUs (Intel Xeon).", "r²SCAN+rVV10 single point with Berry-phase polarisation, 5 runs (23 atoms, 54 k-points): 38 to 77 s each on 16 vCPUs (Intel Xeon), summing to 4.6 min.", "Together these used 4.3 vCPU-hours."]}}